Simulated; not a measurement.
{"formula": "SrCaNi4Si2", "space_group": "P-6m2", "property": "relaxed structure and formation energy", "method": {"name": "r²SCAN", "program": "dft", "known_error": "On alloys and other crystals with few anions or none in our tests, it missed measured formation enthalpies by 0.05 eV per atom and volumes by 1.5% on average. Its competing phases and elements may have used any of our builds. Put on one zero, their energies agreed within 0.13 meV per atom in nine of ten, but about one magnetic run in fifty ended in another state."}, "notes": ["A learned potential took the relaxation's first steps, and DFT finished it. No distortion of lower symmetry was looked for, except any that an order of spins or orbitals brings, so the crystal may be unstable against one.", "The hull is built from a list of measured and predicted phases of these elements, in the same method. Most of those were relaxed by a learned potential and then loosely by DFT, which in a few left the potential's cell as it was.", "In our tests the cohesive energies of 22 transition metals missed by 0.4 eV per atom on average, and a compound carries its elements' errors in proportion.", "The states at the Fermi level are averaged over about 0.1 eV.", "A label such as Ni1 counts that element's sites, in the structure's order.", "Our list of phases has no other structure of this formula, so none was compared."], "values": {"formation_energy_eV_per_atom": -0.52, "energy_above_hull_meV_per_atom": 7, "cohesive_energy_eV_per_atom": 4.5, "band_gap_eV": 0.0, "states_at_fermi_level_per_eV_per_atom": 0.56, "unenhanced_sommerfeld_coefficient_mJ_per_K2_per_mol_of_atoms": 1.32, "density_g_per_cm3": 4.96, "volume_Å3_per_atom": 17.5, "magnetic_order": "none", "dimensions_of_bonding": 3, "is_polar": false, "nearest_neighbours_Å": {"Ni–Si": 2.33, "Ca–Ni": 2.83, "Sr–Ni": 3.0}, "neighbours": {"Sr": "8 Ni (2 at 3.00 and 6 at 3.23 Å) and 6 Si at 3.50 Å", "Ca": "8 Ni (2 at 2.83 and 6 at 3.11 Å) and 6 Si at 3.36 Å", "Ni1": "3 Si at 2.33 Å, 3 Ni at 2.41 Å, 1 Sr at 3.00 Å and 3 Ca at 3.11 Å", "Ni2": "3 Si at 2.33 Å, 3 Ni at 2.41 Å, 1 Ca at 2.83 Å and 3 Sr at 3.23 Å", "Si": "6 Ni at 2.33 Å, 3 Ca at 3.36 Å and 3 Sr at 3.50 Å"}, "shortest_distances_of_other_pairs_Å": {"Sr–Sr": 3.98, "Ca–Ca": 3.98, "Si–Si": 3.98}, "lowest_mixture_of_other_formulas": [{"formula": "CaNi2Si", "space_group": "P6_3/mmc", "share_of_atoms": 0.5, "formation_energy_eV_per_atom": -0.546, "structure_is_from": "the Materials Project"}, {"formula": "SrNi2Si", "space_group": "Pmmn", "share_of_atoms": 0.5, "formation_energy_eV_per_atom": -0.507, "structure_is_from": "OQMD"}], "energy_above_that_mixture_meV_per_atom": 7}, "structure": {"cell": {"a": 3.981, "c": 10.203}, "sites": [["Sr", "1a", 0, 0, 0], ["Ca", "1d", "1/3", "2/3", 0.5], ["Ni", "2g", 0, 0, 0.2944], ["Ni", "2h", "1/3", "2/3", 0.2231], ["Si", "2i", "2/3", "1/3", 0.2591]], "relaxed_in": "r²SCAN", "before_relaxation": {"source": "a calculated one from the Open Quantum Materials Database", "space_group": "P-6m2", "cell": {"a": 3.988, "c": 10.015}, "sites": [["Sr", "1a", 0, 0, 0], ["Ca", "1d", "1/3", "2/3", 0.5], ["Ni", "2g", 0, 0, 0.296], ["Ni", "2h", "1/3", "2/3", 0.2184], ["Si", "2i", "2/3", "1/3", 0.2566]]}}, "notes_on_the_results": {"notes": ["The formation energy is relative to fcc Sr (ferromagnetic in r²SCAN, unlike the real metal; the moments lower that metal by about 8 meV per Sr atom), fcc Ca, ferromagnetic fcc Ni and diamond Si.", "No lower state came from starting with parallel spins."]}, "run_times": {"relaxation_and_ground_state": ["The learned potential PET-OMat, first guess at the structure, which DFT may not use (8 atoms): 10 s on 4 vCPUs (Intel Xeon).", "r²SCAN single point, 5 runs (8 atoms): from 11 s (324 k-points, light settings) to 19 s (735 k-points) on 4 vCPUs (AMD EPYC), summing to 77 s.", "r²SCAN relaxation (8 atoms, 400 k-points, 5 steps): 24 s on 4 vCPUs (AMD EPYC).", "r²SCAN relaxation (8 atoms, 735 k-points, 5 steps): 13 s on 16 vCPUs (AMD EPYC).", "r²SCAN single point with band energies (8 atoms, 400 k-points, bands at 156 k-points): 34 s on 4 vCPUs (AMD EPYC).", "Together these used 13 vCPU-minutes."]}}